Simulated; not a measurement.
{"formula": "C6H9IO4", "space_group": "P2_12_12_1", "property": "Bader charges", "method": {"name": "r²SCAN+rVV10, with Bader's analysis of the density", "program": "our DFT code", "known_error": "In our tests on over 100 crystals, our DFT code's and VASP's mean charges of an element differed by 0.01 e in the median, and by about 0.3 e at most, in perchlorates, where our DFT code's match a calculation with all the electrons."}, "notes": ["Sites are numbered by element in the order of the structure's list, and are given only where an element's atoms differ by 0.05 e or more.", "A Bader charge is not an oxidation state: in a salt it's usually smaller, and in an alloy it also counts how the atoms share the space.", "Our own script averages the atoms' charges, and gives any maximum of the density on a bond between two like atoms of a non-metal or metalloid to those atoms.", "The values leave out spin–orbit coupling.", "The remaining notes are on the crystal's structure and ground state.", "In a crystal of molecules, the gap in r²SCAN+rVV10 was typically 35 to 45% narrower than by G₀W₀ in our tests.", "With spin–orbit coupling a gap in r²SCAN+rVV10 is usually too narrow, so it needn't be nearer the real one than the gap without."], "caution": "The crystal's structure or ground state is in some doubt; see the notes after the results.", "structure": {"cell": {"a": 6.002, "b": 10.562, "c": 11.637}, "sites": [["C", "4a", 0.0632, 0.1823, 0.1608], ["C", "4a", 0.1109, 0.7068, 0.8058], ["C", "4a", 0.1069, 0.3223, 0.1422], ["C", "4a", 0.1721, 0.6334, 0.6959], ["C", "4a", 0.1974, 0.8424, 0.8047], ["C", "4a", 0.2486, 0.9007, 0.6157], ["H", "4a", 0.0402, 0.98, 0.3067], ["H", "4a", 0.0691, 0.2059, 0.6809], ["H", "4a", 0.1012, 0.6551, 0.3705], ["H", "4a", 0.1413, 0.1339, 0.8556], ["H", "4a", 0.1213, 0.3389, 0.0494], ["H", "4a", 0.1642, 0.8922, 0.8852], ["H", "4a", 0.1632, 0.8593, 0.5425], ["H", "4a", 0.1876, 0.5328, 0.7172], ["H", "4a", 0.193, 0.004, 0.0952], ["O", "4a", 0.0054, 0.651, 0.6109], ["O", "4a", 0.0769, 0.8899, 0.3109], ["O", "4a", 0.071, 0.1546, 0.2825], ["O", "4a", 0.0973, 0.9085, 0.7119], ["I", "4a", 0.2382, 0.6136, 0.9589]], "relaxed_in": "r²SCAN+rVV10", "starting_structure": "a measured one from the Crystallography Open Database"}, "values": {"mean_charges_e": {"C": 0.47, "H": 0.19, "O": -1.13, "I": 0.03}, "charges_of_unlike_sites_e": {"C1": 0.45, "C2": -0.16, "C3": 0.52, "C4": 0.55, "C5": 1.02, "C6": 0.45, "H1": 0.61, "H2": 0.1, "H3": 0.08, "H4": 0.62, "H5": 0.04, "H6": 0.07, "H7": 0.06, "H8": 0.05, "H9": 0.05, "O1": -1.17, "O2": -1.18, "O3": -1.09, "O4": -1.08}, "mean_basin_volumes_Å3": {"C": 6.5, "H": 5.1, "O": 14.2, "I": 42.7}}, "ground_state": {"method": "r²SCAN+rVV10", "program": "our DFT code", "energy_above_hull_meV_per_atom": 263, "magnetic_order": "none"}, "notes_on_the_results": {"notes": ["The remaining notes are on the crystal's structure and ground state.", "The ground state's band edges weren't searched for again with spin–orbit coupling, so its gap with that may be too wide."]}, "run_times": {"this_property": ["Our DFT code, r²SCAN+rVV10 single point with Bader charges (80 atoms, 54 k-points): 96 s on 16 vCPUs (Intel Xeon)."]}}